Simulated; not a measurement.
{"formula": "CaAsO3", "space_group": "Cmcm", "property": "electric field gradients and quadrupole couplings", "method": {"name": "r²SCAN", "program": "dft", "known_error": "In our tests on 74 crystals, 83 quadrupole couplings of various elements lay typically 10% from the measured ones, and within 25% four times in five, though small ones can be far off."}, "notes": ["The gradients are for atoms at rest. Vzz is the tensor's principal value of largest size. A coupling is the size of eQVzz/h, for the isotope's tabulated quadrupole moment Q (Stone, IAEA, INDC(NDS)-0833, 2021). A site's number counts its element's sites in the structure's order."], "caution": "Some of these results are doubtful; see the notes after them.", "structure": {"cell": {"a": 3.57, "b": 12.824, "c": 5.79}, "sites": [["Ca", "4c", 0, 0.1725, 0.25], ["As", "4c", 0, 0.4265, 0.25], ["O", "4c", 0, 0.9795, 0.25], ["O", "8f", 0, 0.3401, 0.0212]], "relaxed_in": "r²SCAN", "starting_structure": "a calculated one from the Alexandria database"}, "values": {"sites": {"Ca": {"Vzz_1e21_V_per_m2": 1.47, "asymmetry": 0.47, "isotope": "43Ca", "quadrupole_coupling_size_MHz": 1.45, "highest_NQR_line_MHz": 0.303}, "As": {"Vzz_1e21_V_per_m2": 14.2, "asymmetry": 0.97, "isotope": "75As", "quadrupole_coupling_size_MHz": 107, "highest_NQR_line_MHz": 61.3}, "O1": {"Vzz_1e21_V_per_m2": 19.6, "asymmetry": 0.35, "isotope": "17O", "quadrupole_coupling_size_MHz": 12.1, "highest_NQR_line_MHz": 3.55}, "O2": {"Vzz_1e21_V_per_m2": 10.7, "asymmetry": 0.05, "isotope": "17O", "quadrupole_coupling_size_MHz": 6.61, "highest_NQR_line_MHz": 1.98}}}, "ground_state": {"method": "r²SCAN", "program": "dft", "energy_above_hull_meV_per_atom": 120, "magnetic_order": "none"}, "notes_on_the_results": {"notes": ["By Löwdin's projections, As's p orbital along the axis of Vzz holds 0.67 electrons, and the two across it 0.72 each on average. These counts move charge from anions to cations, so they compare only between sites with like neighbours, and to about 0.03 electron. In our tests an imbalance of under 0.2 electron followed the gradient poorly.", "At Ca, O1 and O2, a coarser mesh of k-points may change the gradient by up to a quarter, or by 0.04 × 10²¹ V/m² where it is small.", "Where the asymmetry is near 1, Vzz's sign and axis say little.", "The remaining notes are on the crystal's structure and ground state.", "The crystal lies 120 meV per atom above another structure of this formula, one built by analogy with a form of MgGeO₃, in space group P-1."]}, "run_times": {"this_property": ["r²SCAN single point with electric field gradients, 2 runs (10 atoms): 10 s (1,440 k-points) and 19 s (3,072 k-points) on 16 vCPUs (AMD EPYC).", "r²SCAN single point (10 atoms, 756 k-points): 24 s on 4 vCPUs (AMD EPYC).", "Together these used 9.3 vCPU-minutes."]}}